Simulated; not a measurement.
{"formula": "FrLiS", "space_group": "P4/nmm", "property": "spin–orbit splittings at the band edges", "method": {"name": "r²SCAN with spin–orbit coupling", "program": "dft", "known_error": "In our tests on 11 semiconductors with no atom heavier than tellurium, r²SCAN's split-off energies were typically 5% under the measured ones (in Carrier and Wei, arXiv:cond-mat/0403409), while its gaps are usually too narrow, and its spin splittings have had only one test against measurement (Sakano et al., arXiv:1205.3005)."}, "notes": ["The bands, and so the gap, were made self-consistent with spin–orbit coupling, with no atom moved.", "The crystal has an inversion, which with time reversal keeps every level twofold, so no band's spins are split.", "The remaining notes are on the crystal's structure and ground state.", "Nearly all the compounds of Fr from which the hull is built are copies of like elements' compounds, so a missing competing phase is likelier than usual.", "The gap in r²SCAN+rVV10 is typically 20 to 30% too narrow, by our tests."], "structure": {"origin_choice": 2, "cell": {"a": 4.443, "c": 8.149}, "sites": [["Fr", "2c", 0.25, 0.25, 0.3374], ["Li", "2a", 0.75, 0.25, 0], ["S", "2c", 0.25, 0.25, 0.8484]], "relaxed_in": "r²SCAN+rVV10", "starting_structure": "a guess, made by putting other elements into another crystal's structure, with its cell estimated from like compounds, by learned potentials and a fit to DFT's volumes"}, "values": {"r²SCAN_gap_without_the_coupling_eV": 2.94, "r²SCAN_gap_with_the_coupling_eV": 2.88, "valence_top_at": "Γ", "conduction_bottom_at": "Γ", "valence_spin_splitting_meV": 0, "valence_spin_splitting_coefficient_α_eV_Å": 0, "conduction_spin_splitting_meV": 0, "conduction_spin_splitting_coefficient_α_eV_Å": 0}, "ground_state": {"method": "r²SCAN+rVV10", "program": "dft", "energy_above_hull_meV_per_atom": 0, "magnetic_order": "none"}, "notes_on_the_results": {"notes": ["Without the coupling, neither edge is a threefold level that lies clear of the other bands, so no split-off energy is given."]}, "run_times": {"this_property": ["r²SCAN single point, 2 runs (6 atoms): 4 s (75 k-points) and 7 s (216 k-points) on 4 vCPUs (Intel Xeon).", "r²SCAN single point with band energies, 2 runs (6 atoms, 75 k-points): 7 s (bands at 22 k-points) and 10 s (bands at 64 k-points) on 4 vCPUs (Intel Xeon).", "r²SCAN+SOC single point with band energies (6 atoms, 75 k-points, with a search for the band edges over many further k-points): 41 s on 16 vCPUs (Intel Xeon).", "Together these used 13 vCPU-minutes."]}}